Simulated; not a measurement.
{"formula": "Yb5Cu2Cd", "space_group": "I4/mcm", "property": "relaxed structure and formation energy", "method": {"name": "r²SCAN", "program": "dft", "known_error": "On alloys and other crystals with few anions or none in our tests, it missed measured formation enthalpies by 0.05 eV per atom and volumes by 1.5% on average. Its competing phases and elements may have used any of our builds. Put on one zero, their energies agreed within 0.13 meV per atom in nine of ten, but about one magnetic run in fifty ended in another state."}, "notes": ["A learned potential took the relaxation's first steps, and DFT finished it. No distortion of lower symmetry was looked for, except any that an order of spins or orbitals brings, so the crystal may be unstable against one.", "The hull is built from a list of measured and predicted phases of these elements, in the same method. Most of those were relaxed by a learned potential and then loosely by DFT, which in a few left the potential's cell as it was.", "In our tests the cohesive energies of 22 transition metals missed by 0.4 eV per atom on average, and a compound carries its elements' errors in proportion.", "The states at the Fermi level are averaged over about 0.1 eV.", "A label such as Yb1 counts that element's sites, in the structure's order.", "The formation energy is relative to fcc Yb, fcc Cu and hcp Cd.", "Our list of phases has no other structure of this formula, so none was compared.", "r²SCAN binds trivalent Yb too weakly, by about 0.6 eV for each Yb atom beyond its usual error, and divalent YbCl₂ by 0.4, in our tests against measurement. It also puts Yb's filled 4f levels too high, which narrows the gap of a compound of divalent Yb or closes it."], "structure": {"cell": {"a": 7.684, "c": 14.01}, "sites": [["Yb", "4c", 0, 0, 0], ["Yb", "16l", 0.167, 0.667, 0.1387], ["Cu", "8h", 0.3816, 0.8816, 0], ["Cd", "4a", 0, 0, 0.25]], "relaxed_in": "r²SCAN", "before_relaxation": {"source": "a calculated one from the Materials Project", "space_group": "I4/mcm", "cell": {"a": 7.778, "c": 14.394}, "sites": [["Yb", "4c", 0, 0, 0], ["Yb", "16l", 0.167, 0.667, 0.1372], ["Cu", "8h", 0.3821, 0.8821, 0], ["Cd", "4a", 0, 0, 0.25]]}}, "values": {"formation_energy_eV_per_atom": -0.245, "energy_above_hull_meV_per_atom": 0, "cohesive_energy_eV_per_atom": 2.62, "band_gap_eV": 0.0, "states_at_fermi_level_per_eV_per_atom": 0.78, "unenhanced_sommerfeld_coefficient_mJ_per_K2_per_mol_of_atoms": 1.83, "density_g_per_cm3": 8.87, "volume_Å3_per_atom": 25.85, "magnetic_order": "none", "formation_energy_with_spin_orbit_eV_per_atom": -0.253, "band_gap_with_spin_orbit_eV": 0.0, "states_at_fermi_level_with_spin_orbit_per_eV_per_atom": null, "dimensions_of_bonding": 3, "is_polar": false, "nearest_neighbours_Å": {"Cu–Cu": 2.57, "Yb–Cu": 2.95, "Yb–Cd": 3.26}, "neighbours": {"Yb1": "4 Cu at 3.07 Å, 8 Yb at 3.46 Å and 2 Cd at 3.50 Å", "Yb2": "3 Cu (2 at 2.95 and 1 at 3.04 Å), 2 Cd at 3.26 Å and 4 Yb (2 at 3.46, 1 at 3.60 and 1 at 3.63 Å)", "Cu": "1 Cu at 2.57 Å and 8 Yb (4 at 2.95, 2 at 3.04 and 2 at 3.07 Å)", "Cd": "10 Yb (8 at 3.26 and 2 at 3.50 Å)"}, "lowest_mixture_of_other_formulas": [{"formula": "Yb3Cu2", "space_group": "P4/mbm", "share_of_atoms": 0.625, "formation_energy_eV_per_atom": -0.186, "structure_is_by_analogy": true}, {"formula": "YbCd", "space_group": "Pm-3m", "share_of_atoms": 0.25, "formation_energy_eV_per_atom": -0.409, "structure_is_from": "the Materials Project"}, {"formula": "Yb", "space_group": "Im-3m", "share_of_atoms": 0.125, "formation_energy_eV_per_atom": -0.024, "lies_below_the_elements_reference": true, "structure_is_from": "the Materials Project"}], "energy_above_that_mixture_meV_per_atom": -23}, "notes_on_the_results": {"notes": ["The values with spin–orbit coupling rest on a further run, with no atom moved. All the others leave it out. The states vary steeply with energy near the Fermi level, so their average can be far from the density at that level itself.", "The relaxed crystal is itself among the listed phases, one from the Materials Project, and the Materials Project or the COD lists a sample in its space group.", "No lower state came from starting with parallel spins."]}, "run_times": {"relaxation_and_ground_state": ["r²SCAN single point, 4 runs (16 atoms): from 26 s (75 k-points, light settings) to 76 s (75 k-points, spin-polarised, light settings) on 4 vCPUs (Intel Xeon), summing to 3.1 min.", "r²SCAN single point (16 atoms, 245 k-points): 17 s on 16 vCPUs (Intel Xeon).", "r²SCAN relaxation, 2 runs (16 atoms): 9 s (75 k-points, 6 steps) and 13 s (5×5×5 k-mesh, 2 steps) on 16 vCPUs.", "r²SCAN single point with band energies (16 atoms, 5×5×5 k-mesh, bands at 70 k-points): 20 s on 16 vCPUs (Intel Xeon).", "r²SCAN single point with density of states (16 atoms, 75 k-points, 600-point k-mesh for the density of states): 32 s on 16 vCPUs (Intel Xeon).", "r²SCAN+SOC single point with density of states (16 atoms, 75 k-points, 600-point k-mesh for the density of states): 45 s on 16 vCPUs (AMD EPYC).", "Together these used 49 vCPU-minutes."]}}